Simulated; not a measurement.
{"material": "amorphous Al₀.₈Nb₀.₂O₁.₇ on GaN", "family": "amorphous insulators on GaN and silicon carbide", "design": {"channel": "GaN", "host": "Al", "guest": "Nb", "share": 0.2, "nitrogen": 0}, "what": "one cell of amorphous Al₀.₈Nb₀.₂O₁.₇", "formula": "Al35Nb9O75", "method": "Quenched from the melt with the learned potential PET-MAD, which also gave the vibrations, and relaxed with its cell in r²SCAN (our DFT code). The gap with vibrations is from one snapshot, so its difference from the gap at rest is noisy. A gap is at Γ. It passes over one filled level for every 20 anions, and up to as many empty ones that are spread over fewer than ten atoms. Our DFT code is version 0.2.0, and VASP is version 6.6.1, in our patched build r10. PET-MAD gives forces in two ways, as the gradient of its energy and by a quicker direct prediction, which needn't agree with it. This cell was quenched with the gradient, and the glasses in the method's own check against measurements with the direct forces. The optical permittivity is from r²SCAN in VASP.", "check_against_measurements": {"summary": "Barriers for holes were compared with 18 photoemission values from three groups, mostly of simple oxides on GaN. A change of insulator within one group's values was 0.63 eV off, against 1.03 eV for predicting no change, but among the metal oxides alone it was hardly better than predicting no change. Barriers for electrons failed the same check (1.6 eV off, no better than no change), and oxynitrides, the interface's own dipole and the other properties are unchecked.", "properties": {"barrier for holes": {"bar": "missed, with an error in a change of 0.63 eV, where 0.5 was allowed and predicting no change gives 1.03", "least_change_taken_as_resolved": "0.65 eV"}}, "failed": {"barrier for electrons": "an error in a change of 1.63 eV, against a bar of 0.50 and 1.60 for predicting no change"}}, "known_limit": "Against 12 measured cases on GaN and SiC, ten of this method's conduction edges were within about 0.8 eV, as often high as low. MgO's was about 3 eV too low, and that of an oxide of Al and Ti 1.5 eV too high. So a change in the barrier for electrons between insulators was no better than predicting none.", "caveats": ["By our own rule, a cell is partly crystallised if its cations' strongest Bragg peak is over half a perfect crystal's. Glassy ones have 0.15 to 0.4 of it, and some lie between.", "The hybrid's gaps of these glasses can miss those of real films by about 2 eV either way. Silica's is 9.9 eV against a measured 8.9 (Afanas'ev and Stesmans, 2000), and MgO's barriers on GaN are 2.3 eV for holes and 0.1 for electrons, against a measured 1.2 and 2.8 (Supardan and colleagues, 2019)."], "quench_ps": 14.1, "partly_crystallised": false, "density_g_cm3": 3.329, "optical_permittivity_zz": 2.995, "gap_ev": {"r2scan": 4.122, "hse06": 5.287, "dielectric_dependent_pbe0": 6.888, "dielectric_dependent_pbe0_with_vibrations": 6.483}, "cations": {"Al": {"anions_around": 4.429, "median_bond_angstrom": 1.798}, "Nb": {"anions_around": 5.667, "median_bond_angstrom": 1.959}}, "largest_force_left_ev_angstrom": 0.019, "structure_from_learned_potential": {"lattice_angstrom": [[11.462, 0.0, 0.0], [0.0, 11.462, 0.0], [0.0, 0.0, 11.462]], "sites_fractional": [["O", 0.7042, 0.28, 0.9514], ["O", 0.65, 0.6027, 0.3969], ["O", 0.6489, 0.0435, 0.3093], ["O", 0.1897, 0.527, 0.8437], ["Al", 0.7879, 0.5391, 0.7141], ["O", 0.8107, 0.4936, 0.5646], ["Al", 0.0296, 0.6606, 0.3576], ["O", 0.9414, 0.0994, 0.854], ["Al", 0.075, 0.1623, 0.9087], ["O", 0.469, 0.4053, 0.3114], ["O", 0.4926, 0.8048, 0.2843], ["O", 0.677, 0.6477, 0.6389], ["Al", 0.5731, 0.6116, 0.8313], ["O", 0.1976, 0.9814, 0.4879], ["Al", 0.7149, 0.8575, 0.9481], ["O", 0.3848, 0.9637, 0.1265], ["Al", 0.7101, 0.5432, 0.1015], ["Al", 0.2323, 0.6538, 0.4979], ["Al", 0.7649, 0.6399, 0.4972], ["Al", 0.6577, 0.1626, 0.6358], ["Nb", 0.7074, 0.8083, 0.6738], ["O", 0.5779, 0.5926, 0.1962], ["Nb", 0.9093, 0.0419, 0.7075], ["Al", 0.9835, 0.1036, 0.1752], ["O", 0.1124, 0.0033, 0.2217], ["Al", 0.2757, 0.2662, 0.5867], ["Nb", 0.8418, 0.8331, 0.1885], ["O", 0.9842, 0.7964, 0.2751], ["Al", 0.9679, 0.3278, 0.7304], ["O", 0.2325, 0.3872, 0.2681], ["O", 0.0469, 0.2163, 0.2751], ["Al", 0.7057, 0.3411, 0.7996], ["O", 0.6134, 0.569, 0.986], ["O", 0.6547, 0.7501, 0.8461], ["O", 0.6048, 0.2149, 0.7736], ["O", 0.4272, 0.9756, 0.446], ["Al", 0.9696, 0.5014, 0.5144], ["Al", 0.3256, 0.6162, 0.7886], ["O", 0.6512, 0.4855, 0.7785], ["O", 0.2682, 0.5883, 0.0845], ["O", 0.64, 0.8536, 0.0873], ["O", 0.2486, 0.6032, 0.6472], ["Al", 0.1821, 0.5024, 0.1767], ["Al", 0.9464, 0.7923, 0.7633], ["O", 0.0352, 0.5787, 0.9918], ["O", 0.9002, 0.6151, 0.4222], ["O", 0.0516, 0.5721, 0.2253], ["O", 0.1063, 0.5545, 0.4629], ["O", 0.1905, 0.0916, 0.8491], ["O", 0.8832, 0.6606, 0.7283], ["O", 0.1187, 0.7627, 0.4449], ["Al", 0.1708, 0.4794, 0.6945], ["Nb", 0.4455, 0.5766, 0.0513], ["O", 0.8212, 0.6473, 0.1472], ["O", 0.8195, 0.8829, 0.7916], ["O", 0.6702, 0.0092, 0.9203], ["O", 0.9372, 0.3619, 0.4522], ["O", 0.8749, 0.0001, 0.2255], ["O", 0.0538, 0.3141, 0.8616], ["O", 0.3174, 0.5892, 0.3866], ["Nb", 0.0062, 0.2052, 0.4408], ["Al", 0.0981, 0.444, 0.9372], ["O", 0.1274, 0.3917, 0.0786], ["O", 0.6483, 0.3683, 0.4227], ["Nb", 0.4315, 0.2669, 0.173], ["O", 0.4277, 0.4072, 0.0934], ["Al", 0.3265, 0.0012, 0.562], ["O", 0.7416, 0.2883, 0.633], ["O", 0.2457, 0.3531, 0.6995], ["O", 0.9977, 0.9135, 0.6707], ["O", 0.3722, 0.3438, 0.493], ["O", 0.8491, 0.4045, 0.7879], ["O", 0.1527, 0.2369, 0.495], ["O", 0.8498, 0.4475, 0.0619], ["O", 0.6813, 0.4049, 0.1842], ["O", 0.9667, 0.1935, 0.6412], ["Al", 0.43, 0.8037, 0.6527], ["Al", 0.3297, 0.4418, 0.3755], ["Al", 0.7828, 0.3387, 0.4936], ["Al", 0.9424, 0.5597, 0.1121], ["O", 0.2901, 0.2018, 0.1402], ["O", 0.8518, 0.8462, 0.0264], ["Al", 0.5102, 0.296, 0.4353], ["Al", 0.3189, 0.0603, 0.7833], ["O", 0.5395, 0.1836, 0.0853], ["Al", 0.4941, 0.8604, 0.1306], ["O", 0.4396, 0.0894, 0.873], ["Al", 0.2424, 0.9308, 0.1606], ["O", 0.5593, 0.166, 0.5192], ["O", 0.3298, 0.1332, 0.6388], ["O", 0.4582, 0.6772, 0.7306], ["Al", 0.611, 0.71, 0.2933], ["Nb", 0.5824, 0.1384, 0.9263], ["O", 0.1709, 0.8285, 0.072], ["Al", 0.6114, 0.4724, 0.3085], ["O", 0.2556, 0.8631, 0.3002], ["O", 0.4413, 0.7342, 0.0591], ["Nb", 0.1021, 0.9182, 0.3773], ["O", 0.7318, 0.8001, 0.299], ["O", 0.0284, 0.4474, 0.6524], ["O", 0.5656, 0.8738, 0.6334], ["O", 0.9922, 0.0379, 0.429], ["Al", 0.7779, 0.1127, 0.2892], ["O", 0.0653, 0.1676, 0.062], ["O", 0.352, 0.7728, 0.5189], ["O", 0.4629, 0.1914, 0.3255], ["Al", 0.1521, 0.2659, 0.1656], ["O", 0.7895, 0.7959, 0.5364], ["Al", 0.7718, 0.3161, 0.0896], ["Al", 0.3816, 0.8387, 0.3822], ["O", 0.2805, 0.7386, 0.8691], ["O", 0.4268, 0.547, 0.8893], ["O", 0.0502, 0.7823, 0.8691], ["Nb", 0.1567, 0.7134, 0.9644], ["O", 0.8206, 0.1931, 0.4158], ["O", 0.833, 0.1978, 0.1659], ["O", 0.7539, 0.0443, 0.6492], ["O", 0.3439, 0.9268, 0.6976], ["Al", 0.534, 0.0716, 0.3952]]}, "structure_after_r2scan": {"lattice_angstrom": [[11.519, -0.117, -0.231], [-0.117, 11.304, -0.271], [-0.231, -0.271, 11.43]], "sites_fractional": [["O", 0.7048, 0.2791, 0.9485], ["O", 0.6441, 0.5984, 0.4036], ["O", 0.6409, 0.0397, 0.2957], ["O", 0.1867, 0.539, 0.8513], ["Al", 0.7875, 0.5379, 0.7158], ["O", 0.8049, 0.4869, 0.5653], ["Al", 0.0198, 0.6633, 0.3677], ["O", 0.9394, 0.1033, 0.8396], ["Al", 0.073, 0.1632, 0.9062], ["O", 0.4687, 0.4054, 0.3101], ["O", 0.4924, 0.7985, 0.2904], ["O", 0.6809, 0.6479, 0.647], ["Al", 0.5758, 0.6094, 0.8356], ["O", 0.2022, 0.9901, 0.4831], ["Al", 0.7096, 0.8572, 0.9601], ["O", 0.3902, 0.9661, 0.1503], ["Al", 0.7154, 0.54, 0.1023], ["Al", 0.2247, 0.6525, 0.4981], ["Al", 0.7613, 0.6375, 0.5072], ["Al", 0.6535, 0.1541, 0.6297], ["Nb", 0.6984, 0.8174, 0.6781], ["O", 0.5808, 0.5896, 0.1966], ["Nb", 0.9088, 0.0413, 0.6895], ["Al", 0.981, 0.1037, 0.1731], ["O", 0.1141, 0.0038, 0.2222], ["Al", 0.2841, 0.2752, 0.5925], ["Nb", 0.833, 0.8298, 0.1901], ["O", 0.9774, 0.7983, 0.285], ["Al", 0.9662, 0.3285, 0.7338], ["O", 0.2363, 0.3713, 0.2702], ["O", 0.0473, 0.2193, 0.275], ["Al", 0.7061, 0.3373, 0.7965], ["O", 0.6201, 0.5712, 0.987], ["O", 0.658, 0.7529, 0.8477], ["O", 0.6034, 0.2061, 0.7681], ["O", 0.4259, 0.9724, 0.4433], ["Al", 0.962, 0.506, 0.5254], ["Al", 0.3312, 0.6219, 0.7913], ["O", 0.6512, 0.4823, 0.7765], ["O", 0.2915, 0.5804, 0.1128], ["O", 0.6478, 0.8596, 0.1014], ["O", 0.2465, 0.609, 0.6501], ["Al", 0.1962, 0.5142, 0.2105], ["Al", 0.9492, 0.7937, 0.7405], ["O", 0.0369, 0.5875, 0.9946], ["O", 0.8929, 0.6176, 0.4319], ["O", 0.0558, 0.5764, 0.236], ["O", 0.095, 0.5585, 0.475], ["O", 0.1869, 0.0946, 0.8443], ["O", 0.8997, 0.6505, 0.7112], ["O", 0.1207, 0.7667, 0.4487], ["Al", 0.1688, 0.4853, 0.6984], ["Nb", 0.4473, 0.5783, 0.056], ["O", 0.8291, 0.6461, 0.1511], ["O", 0.8289, 0.8853, 0.7766], ["O", 0.6685, 0.0029, 0.9187], ["O", 0.9341, 0.3631, 0.4523], ["O", 0.8756, 0.9991, 0.2256], ["O", 0.0587, 0.3172, 0.8636], ["O", 0.2846, 0.5759, 0.3668], ["Nb", 0.0097, 0.2107, 0.44], ["Al", 0.104, 0.4502, 0.9463], ["O", 0.128, 0.4043, 0.0888], ["O", 0.6504, 0.3598, 0.4151], ["Nb", 0.4273, 0.2618, 0.1619], ["O", 0.4392, 0.3992, 0.0842], ["Al", 0.3323, 0.0083, 0.5589], ["O", 0.7398, 0.2815, 0.6317], ["O", 0.2605, 0.3712, 0.7043], ["O", 0.998, 0.9129, 0.6516], ["O", 0.3809, 0.3458, 0.4964], ["O", 0.8491, 0.4056, 0.7908], ["O", 0.1566, 0.2471, 0.5005], ["O", 0.8554, 0.4438, 0.0647], ["O", 0.6877, 0.4047, 0.1838], ["O", 0.9659, 0.1965, 0.6342], ["Al", 0.4249, 0.8029, 0.6531], ["Al", 0.3342, 0.4324, 0.3774], ["Al", 0.7823, 0.3299, 0.4929], ["Al", 0.9516, 0.559, 0.1157], ["O", 0.2836, 0.2007, 0.1188], ["O", 0.8489, 0.8415, 0.0276], ["Al", 0.5117, 0.2928, 0.4314], ["Al", 0.3135, 0.0626, 0.7812], ["O", 0.5434, 0.1794, 0.0823], ["Al", 0.5014, 0.8655, 0.1438], ["O", 0.437, 0.0874, 0.8736], ["Al", 0.2447, 0.9311, 0.1672], ["O", 0.5564, 0.1622, 0.5095], ["O", 0.3345, 0.1411, 0.644], ["O", 0.4604, 0.6802, 0.7331], ["Al", 0.6106, 0.7068, 0.3037], ["Nb", 0.5843, 0.136, 0.9227], ["O", 0.1735, 0.8277, 0.0696], ["Al", 0.6138, 0.4666, 0.3064], ["O", 0.2501, 0.8529, 0.298], ["O", 0.452, 0.7394, 0.0575], ["Nb", 0.0998, 0.9193, 0.3735], ["O", 0.7317, 0.797, 0.3043], ["O", 0.0276, 0.4444, 0.6576], ["O", 0.5559, 0.8826, 0.6401], ["O", 0.9942, 0.0408, 0.4295], ["Al", 0.7731, 0.1081, 0.2825], ["O", 0.0575, 0.1675, 0.0593], ["O", 0.3554, 0.7587, 0.5121], ["O", 0.4554, 0.1884, 0.3165], ["Al", 0.1513, 0.2702, 0.1634], ["O", 0.772, 0.798, 0.5386], ["Al", 0.7754, 0.3132, 0.0901], ["Al", 0.3772, 0.8311, 0.3805], ["O", 0.282, 0.7468, 0.8692], ["O", 0.4283, 0.5487, 0.8898], ["O", 0.0499, 0.7987, 0.8554], ["Nb", 0.1489, 0.7214, 0.9476], ["O", 0.8206, 0.1867, 0.4135], ["O", 0.8296, 0.1924, 0.1628], ["O", 0.7488, 0.0357, 0.6392], ["O", 0.3374, 0.9278, 0.6898], ["Al", 0.5262, 0.0666, 0.3797]]}, "run_times": ["r²SCAN and HSE06 on the channel's crystal in our DFT code (4 atoms): 11 s on 16 vCPUs (Intel Xeon).", "melt and quench of the insulator on the channel with PET-MAD, 10 runs (301 atoms): 897 to 3,770 s each on 16 vCPUs (AMD EPYC, Intel Xeon).", "r²SCAN relaxation of the stack in our DFT code, 10 runs (391 atoms): 380 to 1,003 s each on 16 vCPUs (AMD EPYC, Intel Xeon).", "melt, quench and vibrations of the glass with PET-MAD, on its energy's gradient, 6 runs (119 atoms): 3,544 to 3,651 s each on 4 vCPUs (AMD EPYC).", "r²SCAN relaxation of the glass in our DFT code, 6 runs (119 atoms): 102 to 471 s each on 16 vCPUs (AMD EPYC, Intel Xeon).", "levels of the glass in our DFT code, once with HSE06 and twice with dielectric-dependent PBE0, 6 runs (119 atoms): 171 to 263 s each on 16 vCPUs (AMD EPYC)."]}